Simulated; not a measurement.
{"formula": "Nb3Ir2Pd", "space_group": "P4/mmm", "property": "electric field gradients and quadrupole couplings", "method": {"name": "r²SCAN", "program": "dft", "known_error": "These runs use's own PAW data, which differ from the ground state's."}, "notes": ["The gradients are for atoms at rest. Vzz is the tensor's principal value of largest size. A coupling is the size of eQVzz/h, for the isotope's tabulated quadrupole moment Q (Stone, IAEA, INDC(NDS)-0833, 2021). A site's number counts its element's sites in the structure's order.", "Spin–orbit coupling is left out, which can move the gradients at and beside Ir. In our tests it moved some heavy elements' by next to nothing, and Bi's in Bi₂Se₃ by over half."], "caution": "Some of these results are doubtful; see the notes after them.", "values": {"sites": {"Nb1": {"Vzz_1e21_V_per_m2": -1.97, "asymmetry": 0.0, "isotope": "93Nb", "quadrupole_coupling_size_MHz": 15.2, "highest_NQR_line_MHz": 2.54}, "Nb2": {"Vzz_1e21_V_per_m2": -0.54, "asymmetry": 0.0, "isotope": "93Nb", "quadrupole_coupling_size_MHz": 4.15, "highest_NQR_line_MHz": 0.692}, "Ir": {"Vzz_1e21_V_per_m2": 4.27, "asymmetry": 0.0, "Vzz_axis": "along c", "isotope": "191Ir", "quadrupole_coupling_size_MHz": 84.2, "highest_NQR_line_MHz": 42.1}, "Pd": {"Vzz_1e21_V_per_m2": null}}}, "structure": {"cell": {"a": 2.839, "c": 11.879}, "sites": [["Nb", "1a", 0, 0, 0], ["Nb", "2g", 0, 0, 0.3263], ["Ir", "2h", 0.5, 0.5, 0.1666], ["Pd", "1d", 0.5, 0.5, 0.5]], "relaxed_in": "r²SCAN", "starting_structure": "a calculated one from the Alexandria database"}, "ground_state": {"method": "r²SCAN", "program": "dft", "energy_above_hull_meV_per_atom": 32, "magnetic_order": "none"}, "notes_on_the_results": {"notes": ["In 10²¹ V/m², Vzz comes out as −0.25 (asymmetry 0.00) at Pd. That isn't given as a value, since it changes much with the k-points.", "At Ir, a coarser mesh of k-points changes the gradient by 14%.", "By Löwdin's projections in the DFT code, Ir's d orbitals hold 7.88 electrons, and dxy + dx²−y² − (dxz + dyz)/2 − dz² is +0.03, with z along the axis of Vzz. These counts move charge from anions to cations, so they compare only between sites with like neighbours, and to about 0.03 electron. A positive imbalance makes Vzz more positive, but uneven p orbitals, which aren't counted, often outweigh it.", "The gradient at Ir is less sure than the known error says.", "At Nb1 and Nb2, a coarser mesh of k-points may change the gradient by up to a quarter, or by 0.04 × 10²¹ V/m² where it is small."]}, "run_times": {"this_property": ["r²SCAN single point with electric field gradients (6 atoms, 4,000 k-points): 41 s on 4 vCPUs (Intel Xeon).", "r²SCAN single point with electric field gradients on a coarser k-mesh as a check (6 atoms, 1,936 k-points): 28 s on 4 vCPUs (Intel Xeon).", "r²SCAN single point (6 atoms, 864 k-points): 13 s on 4 vCPUs (AMD EPYC).", "Together these used 5.5 vCPU-minutes."]}}